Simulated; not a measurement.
{"formula": "Sr3Ca5", "space_group": "Cmmm", "property": "orbital make-up of the electronic states", "method": {"name": "r²SCAN, with Löwdin's projections of the states", "program": "our DFT code", "known_error": "In our tests on 61 crystals, our DFT code and VASP agreed within 0.05 eV on a centre and 1 point on a share nine times in ten, but another choice of orbitals often changes a share by 10 to 60% of itself, and typically moves a centre by 0.1 eV, or by 0.3 for an early metal's d and 0.7 for a metal's p."}, "notes": ["Our DFT code projects the states on free atoms' orbitals, made orthogonal by Löwdin's method, and our own script averages over energy, so counts and shares are approximate."], "caution": "Some of these results are doubtful; see the notes after them.", "values": {"shares_at_the_fermi_level_percent": null}, "structure": {"cell": {"a": 11.506, "b": 11.603, "c": 5.742}, "sites": [["Sr", "2a", 0, 0, 0], ["Sr", "4j", 0, 0.2542, 0.5], ["Ca", "2b", 0.5, 0, 0], ["Ca", "4e", 0.25, 0.25, 0], ["Ca", "4h", 0.2545, 0, 0.5]], "relaxed_in": "r²SCAN", "starting_structure": "a calculated one from the Alexandria database"}, "ground_state": {"method": "r²SCAN", "program": "our DFT code", "energy_above_hull_meV_per_atom": 25, "magnetic_order": "ferromagnetic", "kind_of_order_is_decided_in_this_method": false}, "notes_on_the_results": {"notes": ["This analysis names no shell of its elements.", "A run for this analysis departs from the ground state's: a moment differs by 0.34 μB. So one of the two isn't converged, or they are in different states. For that reason its figures, which follow, don't count as the crystal's values. States at the Fermi level, per eV and per atom of each element: Sr 4d 1.121 and Ca 3d 0.704. So the states there are 36% Sr 4d, 38% Ca 3d and 26% in other orbitals. The d shells of Sr and Ca are wide enough to take in part of their neighbours' states, so their shares can be too high. All the states, of both spins, per eV and atom: 1.167 at the Fermi level. Below it they average 1.127 over 0.3 eV and 0.818 over 1.5 eV, and above it 1.050 and 1.686. Within 1.5 eV of the Fermi level, and averaged over about 0.1 eV, that density is highest (2.32) at +0.70 eV. It is lowest (0.56) at the lower end of that range.", "The remaining notes are on the crystal's structure and ground state.", "The magnetic order is undecided, since the lowest states are too close to rank with confidence. DFT often gives a metal weak moments that the real one lacks, so this one's may not be real."]}, "run_times": {"this_property": ["Our DFT code, r²SCAN single point with density of states, 3 runs (8 atoms, 768-point k-mesh for the density of states, spin-polarised): from 69 s (150 k-points) to 2.3 min (490 k-points) on 16 vCPUs (AMD EPYC), summing to 5.1 min."]}}